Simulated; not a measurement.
{"formula": "Mg8ZnN6", "space_group": "P6_3/mcm", "property": "surface energy and band edges", "of": {"face": "(0 0 0 1)", "terminations": ["Mg2ZnN3, with 3 Mg at 2.07 Å beneath it as cut", "3 Mg, with 3 N at 0.97 Å beneath it as cut"]}, "method": {"name": "r²SCAN on a slab", "program": "dft"}, "notes": ["The cut breaks 9.8 Mg–N (2.07 Å) bonds per nm², for the two new faces together.", "The slab's two sides differ, so its energy and stress are their means, and any pair of numbers is in the order of the terminations.", "The slab is bare and stoichiometric. A learned potential (PET-OMat) chose its cut.", "The remaining notes are on the crystal's structure and ground state.", "The gap in r²SCAN is typically 20 to 30% too narrow, by our tests."], "caution": "Some of these results are doubtful; see the notes after them.", "structure": {"cell": {"a": 5.941, "c": 12.168}, "sites": [["Mg", "4c", "1/3", "2/3", 0.25], ["Mg", "12k", 0.3288, 0, 0.0796], ["Zn", "2a", 0, 0, 0.25], ["N", "2b", 0, 0, 0], ["N", "4d", "1/3", "2/3", 0], ["N", "6g", 0.3304, 0, 0.25]], "relaxed_in": "r²SCAN", "starting_structure": "a calculated one from the Alexandria database", "slab": {"atoms": 60, "thickness_A": 24.3, "surface_cell": {"a": 5.94, "b": 5.94, "gamma": 120.0}}}, "values": {"mean_surface_energy_J_per_m2": null, "ionisation_energy_eV": null, "electron_affinity_eV": null}, "ground_state": {"method": "r²SCAN", "program": "dft", "energy_above_hull_meV_per_atom": 51, "magnetic_order": "none"}, "notes_on_the_results": {"notes": ["As cut, the slab has an electric field inside, from a polar cut or from charge that passes between its sides, and it wasn't relaxed. Another termination of this face needn't have one. Such a field tilts a slab's levels, and makes its energy depend on its thickness. So its figures are unreliable, and none is given as a value."], "on_the_method": {"known_error": "None applies, since it gives no value."}}, "run_times": {"this_property": ["The learned potential PET-OMat, first guess at the structure, which DFT may not use (30 atoms): 9 s on 4 vCPUs (Intel Xeon).", "The learned potential PET-OMat, screening and relaxations of candidate slabs, 5 runs: from 2.0 min (at most 128 atoms, 1 face) to 4.5 min (at most 128 atoms, 9 faces) on 16 vCPUs, summing to 16 min.", "r²SCAN relaxation in a fixed cell, 4 runs (cell with vacuum): from 31 s (120 atoms, 4 k-points, 6 steps) to 1.8 min (180 atoms, 4 k-points, 5 steps) on 16 vCPUs (AMD EPYC), summing to 4.8 min.", "r²SCAN single point, 6 runs: from 11 s (30 atoms, 32 k-points) to 6.4 min (60 atoms, 70 k-points) on 4 vCPUs, summing to 9.7 min.", "r²SCAN single point, 10 runs: from 16 s (60 atoms, 16 k-points, cell with vacuum) to 5.9 min (150 atoms, 40 k-points, cell with vacuum) on 16 vCPUs, summing to 16 min.", "r²SCAN single point with band energies, 2 runs (180 atoms, cell with vacuum): 3.0 min (9 k-points, bands at 12 k-points) and 4.8 min (10 k-points, bands at 13 k-points) on 16 vCPUs (AMD EPYC).", "r²SCAN single point with band energies (30 atoms, 32 k-points, bands at 1 k-point): 12 s on 4 vCPUs (AMD EPYC).", "HSE06 single point (30 atoms, 32 k-points): 25 s on 16 vCPUs (AMD EPYC).", "HSE06 single point, 2 runs (120 atoms, cell with vacuum): 4.1 min (3 k-points) and 4.2 min (4 k-points) on 16 vCPUs (AMD EPYC).", "Together these used 15 vCPU-hours.", "These runs were for 4 cuts of its faces together."]}}